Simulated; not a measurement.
{"formula": "Cr", "space_group": "Im-3m", "property": "sound speeds, the Debye temperature, and rough estimates of the thermal conductivity", "method": {"name": "Christoffel's equation for sound, starting from the crystal as relaxed in rVV10", "program": "VASP 6.6.1", "run_in": "rVV10", "by_quantity": ["Debye temperature, longitudinal speed of sound, transverse speed of sound: rVV10, from the elastic constants"], "in_general": "The elastic constants, from strained cells in the ground state's own method, give the speeds and the Debye temperature. Cahill's model gives the conductivity of a glass, and Slack's formula a rough one for the crystal, with no scattering calculated and the anharmonicity guessed from Poisson's ratio. In our test on 51 measured crystals, with r²SCAN's elastic constants, Slack's was typically off by a factor of 2.6, either way. The ground state's own program gives the stresses. Our own scripts fit the elastic constants to them, and apply the published formulas."}, "structure": {"cell": {"a": 2.87}, "sites": [["Cr", "2a", 0, 0, 0]], "relaxed_in": "rVV10", "starting_structure": "a measured one from the Crystallography Open Database"}, "values": {"longitudinal_sound_speed_of_a_polycrystal_in_km/s": 7.27, "shear_sound_speed_of_a_polycrystal_in_km/s": 4.21, "Debye_mean_of_the_sound_speeds_in_km/s": 4.64, "highest_sound_speed_in_any_direction_in_km/s": 7.91, "lowest_sound_speed_in_any_direction_in_km/s": 3.75, "acoustic_impedance_of_a_polycrystal_in_MRayl": 53.1, "Debye_temperature_from_the_elastic_constants_in_K": 606, "least_lattice_thermal_conductivity_at_300_K_by_Cahill's_model_in_W/(m_K)": 1.33, "lattice_thermal_conductivity_at_300_K_by_Slack's_formula_in_W/(m_K)": null}, "notes_on_the_results": {"notes": ["Sound, from the elastic constants by VASP's rVV10: in a polycrystal 7.27 km/s lengthwise and 4.21 in shear, from a bulk modulus of 213 GPa, a shear modulus of 130 GPa and a density of 7.30 g/cm³. Its acoustic impedance is 53.1 MRayl.", "The three waves' speeds in km/s are 7.91, 3.75 and 3.75 along a. Over all directions they range from 3.75 to 7.91.", "Debye temperature: 606 K, from a mean speed of 4.64 km/s, which is over the single crystal's directions and weights the slowest waves most.", "Cahill's model gives 1.33 W/(m K) at 300 K for the conductivity that its lattice would have as a glass, which is roughly the least that it could have.", "In rVV10 it is a metal, whose electrons carry and scatter heat, so Slack's estimate is left out."]}, "run_times": {"this_calculation": ["The learned potential PET-OMat, finite-difference Hessian to precondition DFT's relaxation, 3 runs (2 atoms): 1 s each on 4 vCPUs (AMD EPYC), summing to 3 s.", "VASP, rVV10 relaxation in a fixed cell for the elastic constants, 3 runs (2 atoms, 28×28×28 k-mesh, spin-polarised, 1 step): 1.8 to 7.9 min each on 16 vCPUs, summing to 17 min.", "Together these used 4.6 vCPU-hours."]}}